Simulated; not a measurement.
{"formula": "BaMnO2Cl", "space_group": "Cmcm", "property": "effective masses", "method": {"name": "r²SCAN+U without spin–orbit coupling or phonons, as the bare bands' conductivity masses, averaged over each edge's carriers at 300 K", "program": "The DFT code and BoltzTraP2 26.3.1"}, "notes": ["A carrier's mass is the harmonic mean over directions.", "The distance to the next band is the least at one k-point, among the states within 0.1 eV of the edge.", "The moments are held in their order, which a real crystal may have lost at 300 K. Another order, even of nearly the same energy, can halve or double a heavy mass.", "Values are capped at 50 mₑ. A heavier mass is only rough, and the interpolation's noise can make it far too light.", "These masses can depend strongly on the U, and with the same U two codes differed by a quarter in one of our tests. Real carriers in such a crystal may hop as small polarons, which are left out.", "Coordinates of k are in the reciprocal axes of the conventional cell.", "The remaining notes are on the crystal's structure and ground state.", "In our tests on oxides, the gap in r²SCAN with a U missed measured ones by 0.5 eV on average, and was about as often too wide as too narrow.", "r²SCAN+U can choose the wrong magnetic order, or give one to a crystal that really has none."], "caution": "Some of these results are doubtful; see the notes after them.", "structure": {"cell": {"a": 5.96, "b": 12.606, "c": 5.507}, "sites": [["Ba", "4c", 0, 0.1261, 0.25], ["Mn", "4c", 0, 0.4963, 0.25], ["O", "8e", 0.2836, 0, 0], ["Cl", "4c", 0, 0.735, 0.25]], "relaxed_in": "r²SCAN+U (U = 1.7 eV on Mn)", "starting_structure": "a calculated one from the Alexandria database"}, "values": {"electron_mass_mₑ": 2.6, "electron_masses_by_direction_mₑ": {"along c": 1.0, "along a": 5.6, "along b": "over 50"}, "electron_density_of_states_mass_mₑ": 6.1, "effective_density_of_conduction_states_at_300_K_per_cm3": 3.7e+20, "conduction_bottom_at": "near k = (0.44, 0, 0.5)", "distance_to_the_next_conduction_band_of_its_spin_eV": 0.46, "hole_mass_mₑ": 4.6, "hole_masses_by_direction_mₑ": {"along c": 1.9, "along a": 10, "along b": "over 50"}, "hole_density_of_states_mass_mₑ": 7.8, "effective_density_of_valence_states_at_300_K_per_cm3": 5.4e+20, "valence_top_at": "near k = (0.44, 0, 0.5)", "distance_to_the_next_valence_band_of_its_spin_eV": 0.13}, "ground_state": {"method": "r²SCAN+U", "program": "dft", "energy_above_hull_meV_per_atom": 0, "magnetic_order": "antiferromagnetic"}, "notes_on_the_results": {"notes": ["Electrons, whose edge lies at a point near k = (0.44, 0, 0.5): 1.02 mₑ along c, 5.64 along a and 89 along b, with a harmonic mean of 2.56. Their density-of-states mass, with all bands and valleys, is 6.06 mₑ. At the edge's own wavevector, the next band of its spin lies 0.66 eV higher. Among the states within 0.1 eV of the edge, that vertical distance falls to about 0.46 eV.", "Holes, whose edge lies at a point near k = (0.44, 0, 0.5): 1.85 mₑ along c, 10.1 along a and 89 along b, with a harmonic mean of 4.62. Their density-of-states mass, with all bands and valleys, is 7.78 mₑ. At the edge's own wavevector, the next band of its spin lies 0.31 eV lower. Among the states within 0.1 eV of the edge, that vertical distance falls to about 0.13 eV.", "HSE06 puts the conduction bottom at Γ, so the electrons' masses may differ from these."], "on_the_method": {"known_error": "We have no test on magnets or on bands as narrow as its holes', whose masses depend strongly on the functional and the U, and whose real carriers often hop as small polarons."}}, "run_times": {"this_property": ["r²SCAN+U single point with band energies, 5 runs (10 atoms, 200 k-points, spin-polarised): from 16 s (bands at 239 k-points) to 40 s (bands at 217 k-points) on 16 vCPUs, summing to 2.1 min.", "r²SCAN+U single point with band energies (10 atoms, 200 k-points, bands at 2 k-points, spin-polarised): 51 s on 4 vCPUs (Intel Xeon).", "BoltzTraP2, band interpolation and Boltzmann transport (10 atoms, 10 bands, 494 irreducible k-points): 6 s on 4 vCPUs (AMD EPYC).", "Together these used 37 vCPU-minutes."]}}